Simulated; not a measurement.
{"formula": "CoPt3", "space_group": "Pm-3m", "property": "orbital make-up of the electronic states", "method": {"name": "r²SCAN, with Löwdin's projections of the states", "program": "our DFT code", "known_error": "In our tests on 61 crystals, our DFT code and VASP agreed within 0.05 eV on a centre and 1 point on a share nine times in ten, but another choice of orbitals often changes a share by 10 to 60% of itself, and typically moves a centre by 0.1 eV, or by 0.3 for an early metal's d and 0.7 for a metal's p."}, "notes": ["Our DFT code projects the states on free atoms' orbitals, made orthogonal by Löwdin's method, and our own script averages over energy, so counts and shares are approximate.", "A shell's centre is the mean energy of the middle 80% of its filled states, over all its element's atoms, and its marks are the means around their 10% and 90% points. Its count includes its share of the bonds, so a formally empty shell has one too.", "Energies are from the Fermi level, and states are counted down to −12 eV. A shell may have gaps between its marks, so its centre is a mean and needn't be a level. Weight in a distant band can pull a mark far out, and the centre too.", "Densities of states are of both spins, and are converged to about 5%, except beside narrow peaks and in dips. Those at the Fermi level are averaged over about 0.1 eV, so beside a steep edge they take in its tail.", "The rest of the states lies in shells that aren't named, such as most elements' outer s, or in no orbital, as between the atoms. Most metals' empty p shells aren't projected on, so their neighbours' counts and shares take in part of that weight.", "These states are calculated without spin–orbit coupling, which would split Pt 5d.", "The remaining notes are on the crystal's structure and ground state.", "r²SCAN can give a metal moments that are too large, or that the real one lacks, and can choose the wrong order."], "caution": "The crystal's structure or ground state is in some doubt; see the notes after the results.", "values": {"filled_shells": {"Co 3d": {"electrons_per_atom": 7.5, "centre_eV": -2.79, "lower_mark_eV": -5.2, "upper_mark_eV": -0.7}, "Pt 5d": {"electrons_per_atom": 9.0, "centre_eV": -3.63, "lower_mark_eV": -6.2, "upper_mark_eV": -1.0}}, "states_at_the_fermi_level_per_eV_per_atom": 0.79, "mean_states_per_eV_per_atom_in_ranges_from_the_fermi_level": {"−1.5 to 0 eV": 1.15, "−0.3 to 0 eV": 0.77, "0 to 0.3 eV": 0.75, "0 to 1.5 eV": 0.74}, "shares_at_the_fermi_level_percent": {"Pt 5d": 75, "Co 3d": 15, "the rest": 9}, "states_at_the_fermi_level_per_eV_per_atom_of_its_element": {"Co 3d": 0.48, "Pt 5d": 0.8}}, "structure": {"cell": {"a": 3.871}, "sites": [["Co", "1a", 0, 0, 0], ["Pt", "3c", 0, 0.5, 0.5]], "relaxed_in": "r²SCAN", "starting_structure": "a measured one from the Crystallography Open Database"}, "ground_state": {"method": "r²SCAN", "program": "our DFT code", "energy_above_hull_meV_per_atom": 0, "magnetic_order": "ferromagnetic"}, "notes_on_the_results": {"notes": ["Within 1.5 eV of the Fermi level the density of states, per eV and atom and averaged over about 0.1 eV, is highest (1.90) at the lower end of that range. Within 1.5 eV of the Fermi level it is lowest (0.39) at the upper end of that range.", "The remaining notes are on the crystal's structure and ground state.", "Learned potentials relaxed some other structures of this formula and put them higher, and DFT didn't calculate them, so one may still be lower."]}, "run_times": {"this_property": ["Our DFT code, r²SCAN single point with density of states (4 atoms, 9×9×9 k-mesh, 17×17×17 k-mesh for the density of states, spin-polarised): 34 s on 4 vCPUs (Intel Xeon)."]}}